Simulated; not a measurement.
{"material": "amorphous Zn₀.₉Si₀.₁O₁.₁ on GaN", "family": "amorphous insulators on GaN and silicon carbide", "design": {"channel": "GaN", "host": "Zn", "guest": "Si", "share": 0.1, "nitrogen": 0}, "what": "one cell of amorphous Zn₀.₉Si₀.₁O₁.₁", "formula": "Zn58O72Si7", "method": "Quenched from the melt with the learned potential PET-MAD, which also gave the vibrations, and relaxed with its cell in r²SCAN (our DFT code). The gap with vibrations is from one snapshot, so its difference from the gap at rest is noisy. A gap is at Γ. It passes over one filled level for every 20 anions, and up to as many empty ones that are spread over fewer than ten atoms. The optical permittivity is from r²SCAN in VASP.", "check_against_measurements": {"summary": "Barriers for holes were compared with 18 photoemission values from three groups, mostly of simple oxides on GaN. A change of insulator within one group's values was 0.63 eV off, against 1.03 eV for predicting no change, but among the metal oxides alone it was hardly better than predicting no change. Barriers for electrons failed the same check (1.6 eV off, no better than no change), and oxynitrides, the interface's own dipole and the other properties are unchecked.", "properties": {"barrier for holes": {"bar": "missed, with an error in a change of 0.63 eV, where 0.5 was allowed and predicting no change gives 1.03", "least_change_taken_as_resolved": "0.65 eV"}}, "failed": {"barrier for electrons": "an error in a change of 1.63 eV, against a bar of 0.50 and 1.60 for predicting no change"}}, "known_limit": "Against 12 measured cases on GaN and SiC, ten of this method's conduction edges were within about 0.8 eV, as often high as low. MgO's was about 3 eV too low, and that of an oxide of Al and Ti 1.5 eV too high. So a change in the barrier for electrons between insulators was no better than predicting none.", "caveats": ["By our own rule, a cell is partly crystallised if its cations' strongest Bragg peak is over half a perfect crystal's. Glassy ones have 0.15 to 0.4 of it, and some lie between.", "The hybrid's gaps of these glasses can miss those of real films by about 2 eV either way. Silica's is 9.9 eV against a measured 8.9 (Afanas'ev and Stesmans, 2000), and MgO's barriers on GaN are 2.3 eV for holes and 0.1 for electrons, against a measured 1.2 and 2.8 (Supardan and colleagues, 2019)."], "quench_ps": 15.6, "partly_crystallised": false, "density_g_cm3": 4.778, "optical_permittivity_zz": 3.611, "gap_ev": {"r2scan": 1.7, "hse06": 2.942, "dielectric_dependent_pbe0": 3.933, "dielectric_dependent_pbe0_with_vibrations": 3.755}, "cations": {"Si": {"anions_around": 4.0, "median_bond_angstrom": 1.636}, "Zn": {"anions_around": 3.966, "median_bond_angstrom": 1.979}}, "largest_force_left_ev_angstrom": 0.035, "structure_from_learned_potential": {"lattice_angstrom": [[12.184, 0.0, 0.0], [0.0, 12.184, 0.0], [0.0, 0.0, 12.184]], "sites_fractional": [["Si", 0.6502, 0.7651, 0.3705], ["O", 0.0347, 0.618, 0.9514], ["O", 0.4966, 0.6333, 0.6557], ["Zn", 0.3802, 0.488, 0.9675], ["O", 0.6704, 0.2729, 0.6308], ["O", 0.0508, 0.6056, 0.1578], ["O", 0.6516, 0.7483, 0.0877], ["O", 0.2388, 0.5795, 0.6602], ["Zn", 0.6077, 0.589, 0.7895], ["Zn", 0.2533, 0.8658, 0.4742], ["O", 0.6303, 0.4788, 0.4729], ["O", 0.9018, 0.4687, 0.0573], ["O", 0.1841, 0.7788, 0.8494], ["O", 0.7372, 0.5605, 0.6953], ["Zn", 0.3893, 0.5293, 0.7021], ["O", 0.1195, 0.0212, 0.2274], ["O", 0.2729, 0.4135, 0.4203], ["Si", 0.7231, 0.2465, 0.7491], ["Zn", 0.8198, 0.0207, 0.654], ["O", 0.3749, 0.8777, 0.8145], ["O", 0.2271, 0.4689, 0.9099], ["O", 0.8214, 0.7905, 0.8698], ["Zn", 0.842, 0.7873, 0.5175], ["Si", 0.0945, 0.1754, 0.5607], ["Zn", 0.7154, 0.6891, 0.9499], ["Zn", 0.5772, 0.3982, 0.9152], ["Zn", 0.4798, 0.1951, 0.8403], ["Zn", 0.5177, 0.0771, 0.1095], ["O", 0.0751, 0.5665, 0.4486], ["Zn", 0.8349, 0.9011, 0.2506], ["Zn", 0.9548, 0.3314, 0.6837], ["O", 0.0429, 0.395, 0.2915], ["Zn", 0.9031, 0.828, 0.9978], ["O", 0.2515, 0.7615, 0.1267], ["Zn", 0.5211, 0.7613, 0.1726], ["O", 0.0305, 0.1881, 0.6797], ["Zn", 0.4357, 0.0023, 0.635], ["Zn", 0.685, 0.852, 0.7823], ["O", 0.5917, 0.7378, 0.8439], ["Si", 0.234, 0.0921, 0.2251], ["Zn", 0.0443, 0.9245, 0.5828], ["O", 0.8825, 0.4145, 0.553], ["Zn", 0.1052, 0.5492, 0.2891], ["Zn", 0.6193, 0.5109, 0.3207], ["Zn", 0.8226, 0.4804, 0.824], ["Zn", 0.0337, 0.0533, 0.8063], ["Zn", 0.1664, 0.313, 0.36], ["O", 0.7294, 0.0499, 0.5188], ["O", 0.3439, 0.4467, 0.1178], ["O", 0.5401, 0.8957, 0.6539], ["Zn", 0.4064, 0.2759, 0.5977], ["Zn", 0.1881, 0.7153, 0.7067], ["Zn", 0.2866, 0.3459, 0.8254], ["O", 0.9577, 0.9548, 0.7099], ["O", 0.5884, 0.8852, 0.3812], ["O", 0.4164, 0.1391, 0.706], ["O", 0.6372, 0.9516, 0.8955], ["Zn", 0.0242, 0.9898, 0.3535], ["O", 0.8416, 0.2388, 0.1577], ["O", 0.7099, 0.526, 0.9234], ["Zn", 0.742, 0.469, 0.0776], ["Zn", 0.2555, 0.1264, 0.7387], ["Zn", 0.2136, 0.5121, 0.5235], ["O", 0.9439, 0.7032, 0.6153], ["O", 0.8241, 0.3245, 0.7801], ["O", 0.6883, 0.7315, 0.4944], ["O", 0.5287, 0.2055, 0.1999], ["Zn", 0.7565, 0.6677, 0.1865], ["Zn", 0.3256, 0.1772, 0.9902], ["Zn", 0.3336, 0.9004, 0.1062], ["Zn", 0.6912, 0.0984, 0.9097], ["Zn", 0.4731, 0.3479, 0.1342], ["O", 0.3653, 0.9725, 0.4842], ["Zn", 0.6305, 0.5957, 0.5724], ["Zn", 0.7332, 0.3715, 0.5101], ["O", 0.7698, 0.7777, 0.3078], ["O", 0.8625, 0.679, 0.0669], ["O", 0.0406, 0.8465, 0.0553], ["Si", 0.2708, 0.7346, 0.2574], ["O", 0.4689, 0.1996, 0.4782], ["O", 0.3422, 0.0103, 0.2317], ["O", 0.2428, 0.1758, 0.3296], ["O", 0.6176, 0.3693, 0.0651], ["O", 0.1869, 0.986, 0.7722], ["O", 0.7692, 0.8666, 0.6469], ["O", 0.6811, 0.0975, 0.0649], ["O", 0.4964, 0.9118, 0.0898], ["Zn", 0.1349, 0.7293, 0.0198], ["O", 0.6922, 0.2478, 0.4004], ["Zn", 0.8497, 0.0896, 0.1171], ["Zn", 0.785, 0.1272, 0.3772], ["Zn", 0.6189, 0.1629, 0.5278], ["Zn", 0.6718, 0.9065, 0.048], ["O", 0.2616, 0.6043, 0.2821], ["O", 0.0767, 0.3357, 0.0577], ["Zn", 0.2033, 0.4098, 0.0703], ["O", 0.9702, 0.8563, 0.4443], ["O", 0.4533, 0.0894, 0.9585], ["O", 0.3499, 0.3784, 0.6876], ["O", 0.0124, 0.0815, 0.9595], ["Si", 0.9619, 0.5879, 0.0617], ["Zn", 0.9025, 0.7976, 0.738], ["O", 0.8238, 0.9334, 0.0974], ["Zn", 0.3222, 0.1254, 0.4554], ["O", 0.8808, 0.0421, 0.2959], ["O", 0.0626, 0.0608, 0.4974], ["O", 0.6281, 0.2572, 0.8453], ["O", 0.1934, 0.7955, 0.349], ["Zn", 0.6456, 0.909, 0.5404], ["O", 0.2297, 0.1568, 0.1093], ["O", 0.4121, 0.3111, 0.9381], ["O", 0.4944, 0.4147, 0.2859], ["Si", 0.2461, 0.8979, 0.8551], ["Zn", 0.9548, 0.3496, 0.159], ["O", 0.0684, 0.2826, 0.4883], ["O", 0.2471, 0.9485, 0.9792], ["Zn", 0.0592, 0.7209, 0.4757], ["O", 0.5803, 0.6753, 0.3048], ["O", 0.7412, 0.5194, 0.2255], ["Zn", 0.9831, 0.4197, 0.4363], ["O", 0.3955, 0.7857, 0.2712], ["Zn", 0.0949, 0.2096, 0.9788], ["Zn", 0.3539, 0.4783, 0.2981], ["Zn", 0.4773, 0.7707, 0.7321], ["Zn", 0.5373, 0.2748, 0.3469], ["Zn", 0.0911, 0.5112, 0.85], ["Zn", 0.0975, 0.9871, 0.0604], ["O", 0.4793, 0.5111, 0.8521], ["Zn", 0.8876, 0.5579, 0.6322], ["Zn", 0.6842, 0.2443, 0.1389], ["O", 0.1576, 0.8098, 0.5825], ["O", 0.9745, 0.4778, 0.7556], ["O", 0.2283, 0.1675, 0.5836], ["O", 0.7612, 0.1185, 0.7651], ["Zn", 0.4811, 0.9357, 0.9192], ["O", 0.2153, 0.2092, 0.8676], ["Zn", 0.4362, 0.9255, 0.3419]]}, "structure_after_r2scan": {"lattice_angstrom": [[11.949, 0.106, -0.096], [0.106, 12.565, 0.079], [-0.096, 0.079, 11.901]], "sites_fractional": [["Si", 0.6517, 0.7575, 0.3772], ["O", 0.0447, 0.6331, 0.9386], ["O", 0.4771, 0.627, 0.6371], ["Zn", 0.3741, 0.4755, 0.9639], ["O", 0.6817, 0.2734, 0.6377], ["O", 0.0958, 0.5501, 0.1322], ["O", 0.6595, 0.7306, 0.0833], ["O", 0.2055, 0.571, 0.6692], ["Zn", 0.5964, 0.5845, 0.7785], ["Zn", 0.2559, 0.8805, 0.4853], ["O", 0.6168, 0.4737, 0.4732], ["O", 0.9102, 0.4785, 0.032], ["O", 0.1857, 0.7733, 0.8226], ["O", 0.726, 0.5584, 0.6886], ["Zn", 0.374, 0.5242, 0.695], ["O", 0.1199, 0.0169, 0.2561], ["O", 0.2324, 0.4331, 0.3913], ["Si", 0.7294, 0.2473, 0.7625], ["Zn", 0.826, 0.02, 0.6633], ["O", 0.3443, 0.8701, 0.708], ["O", 0.2176, 0.4602, 0.9075], ["O", 0.8175, 0.7768, 0.8888], ["Zn", 0.8575, 0.7845, 0.5294], ["Si", 0.0889, 0.1803, 0.5541], ["Zn", 0.6968, 0.6843, 0.9346], ["Zn", 0.5776, 0.3988, 0.9072], ["Zn", 0.482, 0.1913, 0.8478], ["Zn", 0.533, 0.0758, 0.1219], ["O", 0.07, 0.6015, 0.4375], ["Zn", 0.8436, 0.9045, 0.2791], ["Zn", 0.9549, 0.3415, 0.6957], ["O", 0.0163, 0.4083, 0.2916], ["Zn", 0.9055, 0.814, 0.0186], ["O", 0.2291, 0.7842, 0.1218], ["Zn", 0.534, 0.7532, 0.1752], ["O", 0.0364, 0.2148, 0.6721], ["Zn", 0.4295, 0.9968, 0.6444], ["Zn", 0.6729, 0.8496, 0.7742], ["O", 0.5773, 0.7337, 0.8263], ["Si", 0.2351, 0.0823, 0.227], ["Zn", 0.0769, 0.9484, 0.6449], ["O", 0.884, 0.4221, 0.5611], ["Zn", 0.1124, 0.5429, 0.2944], ["Zn", 0.6177, 0.5115, 0.3185], ["Zn", 0.8441, 0.4685, 0.8663], ["Zn", 0.0213, 0.9955, 0.8813], ["Zn", 0.1496, 0.3101, 0.3295], ["O", 0.7397, 0.0511, 0.5275], ["O", 0.3376, 0.4433, 0.1167], ["O", 0.553, 0.9011, 0.6569], ["Zn", 0.4077, 0.267, 0.6104], ["Zn", 0.1278, 0.7081, 0.6736], ["Zn", 0.2731, 0.3378, 0.8248], ["O", 0.954, 0.9515, 0.7458], ["O", 0.5843, 0.8709, 0.3988], ["O", 0.407, 0.1337, 0.7158], ["O", 0.6428, 0.9407, 0.9022], ["Zn", 0.009, 0.0067, 0.382], ["O", 0.8373, 0.247, 0.1741], ["O", 0.7052, 0.5262, 0.9238], ["Zn", 0.7275, 0.4827, 0.081], ["Zn", 0.238, 0.1298, 0.7402], ["Zn", 0.1886, 0.5192, 0.5175], ["O", 0.9576, 0.7022, 0.6447], ["O", 0.8291, 0.323, 0.8027], ["O", 0.71, 0.7159, 0.4938], ["O", 0.5324, 0.2078, 0.2025], ["Zn", 0.779, 0.6667, 0.1911], ["Zn", 0.3231, 0.1756, 0.9945], ["Zn", 0.3474, 0.899, 0.1038], ["Zn", 0.7047, 0.0797, 0.9138], ["Zn", 0.4658, 0.3437, 0.1344], ["O", 0.3682, 0.9818, 0.4806], ["Zn", 0.6237, 0.5955, 0.562], ["Zn", 0.7293, 0.3821, 0.527], ["O", 0.752, 0.7845, 0.2915], ["O", 0.9179, 0.6806, 0.1098], ["O", 0.0514, 0.8795, 0.9945], ["Si", 0.2704, 0.7443, 0.2492], ["O", 0.4769, 0.2051, 0.4834], ["O", 0.3473, 0.0058, 0.2329], ["O", 0.2502, 0.1819, 0.312], ["O", 0.6127, 0.3756, 0.0643], ["O", 0.1794, 0.9855, 0.7843], ["O", 0.7794, 0.8647, 0.6496], ["O", 0.697, 0.1025, 0.068], ["O", 0.5218, 0.9164, 0.1086], ["Zn", 0.1449, 0.7491, 0.9841], ["O", 0.7025, 0.264, 0.4038], ["Zn", 0.859, 0.0883, 0.1175], ["Zn", 0.8085, 0.1853, 0.3276], ["Zn", 0.6408, 0.1679, 0.5241], ["Zn", 0.6844, 0.8891, 0.0597], ["O", 0.2689, 0.6192, 0.2724], ["O", 0.0933, 0.3087, 0.1033], ["Zn", 0.1806, 0.4282, 0.0689], ["O", 0.9456, 0.8573, 0.4113], ["O", 0.458, 0.09, 0.9708], ["O", 0.3374, 0.3756, 0.6834], ["O", 0.9864, 0.088, 0.007], ["Si", 0.9892, 0.5837, 0.0532], ["Zn", 0.8994, 0.798, 0.7576], ["O", 0.835, 0.9212, 0.1137], ["Zn", 0.3321, 0.1338, 0.4489], ["O", 0.88, 0.0558, 0.291], ["O", 0.0541, 0.056, 0.5266], ["O", 0.626, 0.2593, 0.8507], ["O", 0.2046, 0.8057, 0.3499], ["Zn", 0.6553, 0.9236, 0.5386], ["O", 0.2193, 0.1077, 0.0931], ["O", 0.4043, 0.3038, 0.9409], ["O", 0.4916, 0.417, 0.2844], ["Si", 0.2614, 0.8797, 0.8141], ["Zn", 0.9471, 0.357, 0.1528], ["O", 0.0497, 0.2561, 0.45], ["O", 0.3338, 0.8946, 0.9313], ["Zn", 0.067, 0.7518, 0.4288], ["O", 0.574, 0.6707, 0.3171], ["O", 0.749, 0.5232, 0.2287], ["Zn", 0.9587, 0.4017, 0.4315], ["O", 0.3973, 0.7938, 0.2498], ["Zn", 0.0925, 0.201, 0.9977], ["Zn", 0.3486, 0.4849, 0.286], ["Zn", 0.4719, 0.7676, 0.6961], ["Zn", 0.5428, 0.285, 0.3518], ["Zn", 0.1107, 0.5366, 0.8175], ["Zn", 0.0696, 0.98, 0.1091], ["O", 0.4717, 0.5052, 0.8446], ["Zn", 0.8808, 0.5634, 0.6501], ["Zn", 0.6811, 0.2486, 0.1244], ["O", 0.1384, 0.8272, 0.5692], ["O", 0.972, 0.4815, 0.7666], ["O", 0.2267, 0.1713, 0.5741], ["O", 0.7676, 0.1212, 0.7756], ["Zn", 0.4872, 0.9411, 0.9298], ["O", 0.2024, 0.206, 0.8748], ["Zn", 0.4401, 0.9209, 0.3428]]}, "run_times": ["r²SCAN and HSE06 on the channel's crystal in our DFT code (4 atoms): 11 s on 16 vCPUs (Intel Xeon).", "melt, quench and vibrations of the glass with PET-MAD, 6 runs (137 atoms): 2,350 to 3,089 s each on 4 vCPUs (AMD EPYC).", "r²SCAN relaxation of the glass in our DFT code, 6 runs (137 atoms): 147 to 1,502 s each on 16 vCPUs (AMD EPYC, Intel Xeon).", "levels of the glass in our DFT code, once with HSE06 and twice with dielectric-dependent PBE0, 6 runs (137 atoms): 474 to 1,198 s each on 16 vCPUs (AMD EPYC, Intel Xeon).", "melt and quench of the insulator on the channel with PET-MAD, 10 runs (322 atoms): 1,281 to 2,316 s each on 16 vCPUs (AMD EPYC).", "r²SCAN relaxation of the stack in our DFT code, 10 runs (412 atoms): 392 to 889 s each on 16 vCPUs (AMD EPYC, Intel Xeon)."]}